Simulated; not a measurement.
{"film": "amorphous In–Ga–Zn oxide (In:Ga:Zn = 4:2:3)", "defect": "one added H", "method": "Plane-wave PAW DFT in VASP 6.6.1, with the potentials In_d, Ga_d_GW, Zn, O and H, at 450 eV, in a periodic amorphous cell of about 72 metal atoms, made self-consistent at the one k-point (¼, ¼, ¼). Each run begins with a rough one in PBEsol, which in a charged cell gives a BRMIX warning, as it starts from neutral atoms. Every run is a single point at a structure that r²SCAN relaxed in our DFT code, in a cell that a learned potential had quenched. A defect's structure is a minimum from a search about one site. It needn't be the lowest there, nor its charge the stable one. The cell has one defect for about 100 O, and a uniform background cancels any charge. Its O are matched to the perfect film's by the least movement, which also names any vacant site, and a distance from the defect is from the nearest of that site and its H. r²SCAN and LAK are meta-GGAs, and HSE06 is a screened hybrid. A quadrupole coupling, as NMR sees it, is C_Q = eQV_zz/h, where V_zz is the largest principal value in size of the electric field gradient at the nucleus, with the atoms at rest and no spin. η is that tensor's asymmetry, from 0 to 1, and near 1 the sign of C_Q means little. Q is 2.85783 for ²H, −25.58 for ¹⁷O, 772 for ¹¹⁵In, 107 for ⁷¹Ga and 122 for ⁶⁷Zn, in mb (Pyykkö, Mol. Phys. 116, 1328, 2018), the last good to 8%. The cores are frozen, so their polarisation is left out. The atoms described are any H, any hydroxyl's O, the nearest metal to any H on metal and, where electrons are trapped, the nearby metal or pair of metals whose spheres gain most s electrons in r²SCAN. Beside an H, those must also match the metals that hold the electrons in our DFT code. If that leaves no O or no metal, the most changed one is added, which is that within 4 Å whose 1s level the defect moves most, up or down. In, Ga and Zn count as bonded to O within 2.65, 2.35 and 2.5 Å, and to H within 2.45, 2.2 and 2.25, and H to O within 1.3.", "film's_making": "The film is modelled by 6 cubic, periodic and stoichiometric cells of 168 atoms, with no surface and no hydrogen of their own. A learned potential cooled each from a melt, at 10 K/ps from 1,900 to 700 K, at no pressure. 2 more of this film's cells were dropped for beginning to crystallise. r²SCAN relaxed the cells to zero pressure, though a cube keeps a shear stress of about 1 GPa, and aged them: it put a vacancy (neutral, and +2) or a proton at each O, or a hydride beside each metal atom, relaxed, undid that and relaxed again, and kept any form that was over 0.04 eV lower with no O–O or metal–metal bond. A wider search can still find lower ones. A sputtered or ALD film isn't made so, and its structure may differ.", "known_errors": "Against PySCF's r²SCAN with all electrons in 11 small molecules, the gradients at In, Ga and Zn were on average 10 to 12% too small with the usual potentials, and 2 to 4% with semicore ones, which free the next s and p shells. With either they were about 4% too small at O, and 3% too large at H. In four cells of amorphous InGaZnO₄, semicore potentials raised In's by 10%, Ga's by 9% and Zn's by 4%. No value here is corrected for that. In five defects' cells with the usual potentials, a cutoff of 600 eV or four k-points moved an element's in r²SCAN by under 1% on average. No larger cell was tried, and no second code has repeated a film.", "lab_check": "Against seven measured couplings of Zn, Ga and O in crystalline oxides and hydroxides, r²SCAN's median miss was 20%, which misses our bar of 15%, LAK's 20% and HSE06's 18%. r²SCAN's were 20 to 26% too small at three Ga, 43% at the one Zn, and up to 17% too large at three O. With semicore potentials, which we tried afterwards, its median miss was 18%. We found none at In or H, or in a film.", "series": "Quadrupole couplings: added H atoms in amorphous In–Ga–Zn oxide (In:Ga:Zn = 4:2:3)", "cell": {"name": "cell 4, site 127", "atoms_with_no_defect": "In32 Ga16 Zn24 O96", "side_Å": 12.96, "film's_density_g/cm³": 6.04}, "charge": "−1", "hydrogen_is": "a hydroxyl", "atoms_within_4_Å_of_the_defect_or_described_below,_by_their_numbers_in_this_cell,_xyz_in_Å": "H 168: 0.00 0.00 0.00; O 104: -0.81 0.55 0.05; O 127: 0.58 -1.06 1.77; O 155: 2.20 -0.05 -0.38; Zn 52: 0.24 2.29 0.12; Zn 66: -1.38 -0.34 1.81; Zn 59: 1.45 -0.75 -1.95; In 2: -1.98 -0.01 -1.83; O 162: 0.52 -2.34 -1.26; O 133: -0.12 0.48 -2.67; In 4: 2.61 -0.37 1.69; In 15: 1.15 -2.90 0.71; O 145: -2.39 -1.88 -1.11; In 21: 2.70 1.97 -0.74; O 81: 0.05 2.76 2.09; Ga 39: -1.11 -3.16 -1.25; O 100: -3.35 -0.55 1.30; Zn 71: -0.42 2.39 -2.80; O 98: -0.75 3.46 -1.11; O 157: 2.52 1.42 2.65; O 118: -3.52 1.17 -1.30; O 117: -1.96 0.85 3.31; O 141: -1.61 -2.05 2.96; Ga 32: 0.96 1.79 3.40", "about_this_form": ["In r²SCAN this form's highest filled level lies over the conduction edge or within 0.3 eV of it, so in a larger cell the band may take its electrons.", "Its H is bonded as at charge +1, and metals nearby trap the two further electrons. Except in Ga-rich films with no In, such forms nearly always lie over their site's form at +1 in HSE06, even with the Fermi level at the conduction edge."], "nuclei": [{"nucleus": "²H of atom 168", "is": "a hydroxyl's H", "neighbours_(and_how_many_O_each_metal_has)": "nearest O at 0.978 and 2.14 Å; its O has Zn at 2.02 Å (3 O), Zn at 2.06 Å (5 O), In at 2.29 Å (5 O)", "C_Q_MHz": {"r²SCAN": 0.259, "LAK": 0.258, "HSE06": 0.26}, "η": {"r²SCAN": 0.01, "LAK": 0.01, "HSE06": 0.01}}, {"nucleus": "¹⁷O of atom 104", "is": "a hydroxyl's O", "neighbours_(and_how_many_O_each_metal_has)": "Zn at 2.02 Å (3 O), Zn at 2.06 Å (5 O), In at 2.29 Å (5 O); H at 0.978 Å", "from_the_defect_Å": 0.98, "in_the_perfect_film": "Zn at 1.93 Å (4 O), Zn at 1.96 Å (5 O), In at 2.12 Å (5 O), Zn at 2.32 Å (5 O)", "moved_from_there_Å": 0.65, "in_the_perfect_film_in_r²SCAN": {"C_Q_MHz": 3.09, "η": 0.87}, "C_Q_MHz": {"r²SCAN": -5.03, "LAK": -5.45, "HSE06": -5.02}, "η": {"r²SCAN": 0.26, "LAK": 0.24, "HSE06": 0.25}}, {"nucleus": "¹¹⁵In of atom 21", "is": "a metal with a share of the trapped electrons", "neighbours": "O at 2.08, 2.11 and 2.13 Å; nearest metal Zn at 2.63 Å", "from_the_defect_Å": 3.43, "in_the_perfect_film": "O at 2.07, 2.09, 2.14, 2.17 and 2.27 Å; nearest metal In at 3.20 Å", "moved_from_there_Å": 1.5, "s_electrons_gained_in_r²SCAN": 0.15, "in_the_perfect_film_in_r²SCAN": {"C_Q_MHz": 202, "η": 0.76}, "C_Q_MHz": {"r²SCAN": 168, "LAK": 172, "HSE06": 179}, "η": {"r²SCAN": 0.73, "LAK": 0.89, "HSE06": 0.79}}, {"nucleus": "⁶⁷Zn of atom 52", "is": "a metal with a share of the trapped electrons", "neighbours": "O at 1.96, 2.02 and 2.04 Å; nearest metal In at 2.63 Å", "from_the_defect_Å": 2.3, "in_the_perfect_film": "O at 1.93, 2.03, 2.04 and 2.11 Å; nearest metal Zn at 3.10 Å", "moved_from_there_Å": 0.59, "s_electrons_gained_in_r²SCAN": 0.09, "in_the_perfect_film_in_r²SCAN": {"C_Q_MHz": 14.7, "η": 0.67}, "C_Q_MHz": {"r²SCAN": 9.2, "LAK": 9.7, "HSE06": 9.9}, "η": {"r²SCAN": 0.66, "LAK": 0.44, "HSE06": 0.44}}], "other_atoms_within_4_Å": {"columns": "the atom (and its neighbours), its distance from the defect in Å, C_Q in MHz in the perfect film in r²SCAN, the same here in r²SCAN, LAK and HSE06, and η here in r²SCAN", "rows": ["O 127 (In3Zn) 2.14 2.00 2.15 2.12 2.16 0.51", "O 155 (In2Zn, was In2Zn2) 2.23 3.12 4.52 4.19 4.75 0.70", "Zn 66 (5 O) 2.31 19.3 10.8 11.2 10.8 0.70", "Zn 59 (4 O) 2.54 15.4 -25.7 -26.0 -27.1 0.90", "In 2 (5 O) 2.69 -103 200 200 210 0.59", "O 162 (InGaZn) 2.71 5.05 4.71 4.34 4.94 0.48", "O 133 (In2Zn2) 2.72 -1.66 2.17 2.10 2.21 0.90", "In 4 (6 O) 3.13 272 217 215 224 0.29", "In 15 (6 O) 3.20 93 133 131 139 0.35", "O 145 (In2Ga) 3.24 4.90 5.50 5.12 5.77 0.15", "O 81 (InGaZn2) 3.47 -2.13 -2.77 -2.68 -2.86 0.86", "Ga 39 (4 O) 3.58 17.2 15.4 15.3 15.9 0.93", "O 100 (In2Zn2) 3.63 3.12 -2.66 -2.54 -2.75 0.64", "Zn 71 (4 O) 3.70 -17.7 -17.0 -17.3 -17.7 0.56", "O 98 (InZn3) 3.71 -3.30 -2.88 -2.65 -3.07 0.48", "O 157 (InGaZn) 3.92 3.56 4.28 3.91 4.55 0.32", "O 118 (In2Zn, was In2Zn2) 3.93 2.43 4.96 4.57 5.23 0.28", "O 117 (InZn2) 3.94 4.09 4.28 4.00 4.43 0.68", "O 141 (In2GaZn) 3.95 2.67 2.86 2.69 3.02 0.87", "Ga 32 (4 O) 3.96 16.7 21.0 21.0 21.7 0.63"]}, "run_times": ["r²SCAN ground state, with core levels and field gradients, in VASP, 2 runs (168 to 169 atoms): 431 to 507 s each on 16 vCPUs (AMD EPYC, Intel Xeon).", "LAK ground state, with core levels and field gradients, in VASP (169 atoms): 952 s on 16 vCPUs (AMD EPYC).", "HSE06 ground state, with core levels and field gradients, in VASP (169 atoms): 3,837 s on 16 vCPUs (Intel Xeon)."]}